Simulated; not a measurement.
{"series": "Core levels after adsorption of NbCl5 on Ru(0001)", "what_changes": "how the surface is ended", "about": "These values are gathered from the members' own records, and the series may have further members that aren't given here. A pair of members is compared in the methods that have both. The methods disagree on it if two put it in opposite orders, each by more than any stated margin, and it's otherwise too close to tell if one is within that margin. Signs are counted likewise. A percentage is null where the mean size is within the margin. Agreement between methods doesn't show that they're right.", "quantities": [{"quantity": "Nb 3d5/2 binding energy from the Fermi level, in eV", "methods_and_checks": ["Plane-wave PAW DFT in VASP 6.6.1, as the difference of total energies with and without a core hole, corrected on a surface for the hole's periodic images. Each functional takes the same structure, which r²SCAN+rVV10 in our DFT code relaxed, mostly from a learned potential's proposal. Each element's binding energies are tied to one measured line, so the functionals' agreement on their size shows little, and it's their changes between members that test them. The runs have a frozen core, and on our test molecules r²SCAN's 2p shifts of Al, Si, P and S were on average 6 to 7% larger than all-electron PySCF's, by up to 0.6 eV, and some metals' were off by as large a share or more. A small shift whose initial- and final-state parts nearly cancel can be off by a larger one. A member with unlike atoms of an element gives the sort that its note names. Unless the quantity names an element, that atom can be of another element from one member to the next, as the one that binds comes first. Outside metals each face has its own zero, its vacuum level, so a change of binding energy between faces includes that of their potentials, and spectra wouldn't show it as it stands. Members can differ in their site and coverage, and their own records have the known errors."], "members": [{"member": "bare Ru(0001)", "note": "3d5/2 of Nb in NbCl5, bonded to 5 Cl, and to 3 Ru of the surface; its sort is unchecked against measurements", "r²SCAN": 204.32, "RPBE": 204.14, "PBEsol": 204.12}, {"member": "Ru(0001), with a quarter layer of O in hcp hollows (2×2)", "note": "3d5/2 of Nb in NbCl5, bonded to 5 Cl, and to O of the surface; its sort is unchecked against measurements", "r²SCAN": 205.02, "RPBE": 204.76, "PBEsol": 204.72}], "agreement": {"margin": 0.1, "all methods": {"on_each_member's_sign": {"agree": 2, "disagree": 0}, "on_each_pair's_order": {"agree": 1, "disagree": 0}}, "RPBE against r²SCAN": {"on_each_member's_sign": {"agree": 2, "disagree": 0}, "on_each_pair's_order": {"agree": 1, "disagree": 0}, "mean_difference": -0.22, "mean_absolute_difference_as_percent_of_the_mean_size": 0.1, "mean_absolute_difference_in_changes_between_members_as_percent_of_their_mean_size": 11.4}, "PBEsol against r²SCAN": {"on_each_member's_sign": {"agree": 2, "disagree": 0}, "on_each_pair's_order": {"agree": 1, "disagree": 0}, "mean_difference": -0.25, "mean_absolute_difference_as_percent_of_the_mean_size": 0.1, "mean_absolute_difference_in_changes_between_members_as_percent_of_their_mean_size": 14.3}}}, {"quantity": "shift from free NbCl5's Nb bonded to 5 Cl, in eV", "methods_and_checks": ["Plane-wave PAW DFT in VASP 6.6.1, as the difference of total energies with and without a core hole, corrected on a surface for the hole's periodic images. Each functional takes the same structure, which r²SCAN+rVV10 in our DFT code relaxed, mostly from a learned potential's proposal. Each element's binding energies are tied to one measured line, so the functionals' agreement on their size shows little, and it's their changes between members that test them. The runs have a frozen core, and on our test molecules r²SCAN's 2p shifts of Al, Si, P and S were on average 6 to 7% larger than all-electron PySCF's, by up to 0.6 eV, and some metals' were off by as large a share or more. A small shift whose initial- and final-state parts nearly cancel can be off by a larger one. A member with unlike atoms of an element gives the sort that its note names. Unless the quantity names an element, that atom can be of another element from one member to the next, as the one that binds comes first. Outside metals each face has its own zero, its vacuum level, so a change of binding energy between faces includes that of their potentials, and spectra wouldn't show it as it stands. Members can differ in their site and coverage, and their own records have the known errors."], "members": [{"member": "bare Ru(0001)", "note": "3d5/2 of Nb in NbCl5, bonded to 5 Cl, and to 3 Ru of the surface; counted from free NbCl5's Nb bonded to 5 Cl; its sort is unchecked against measurements", "r²SCAN": -5.34, "RPBE": -5.17, "PBEsol": -4.84}, {"member": "Ru(0001), with a quarter layer of O in hcp hollows (2×2)", "note": "3d5/2 of Nb in NbCl5, bonded to 5 Cl, and to O of the surface; counted from free NbCl5's Nb bonded to 5 Cl; its sort is unchecked against measurements", "r²SCAN": -4.48, "RPBE": -4.4, "PBEsol": -4.12}], "agreement": {"margin": 0.1, "all methods": {"on_each_member's_sign": {"agree": 2, "disagree": 0}, "on_each_pair's_order": {"agree": 1, "disagree": 0}}, "RPBE against r²SCAN": {"on_each_member's_sign": {"agree": 2, "disagree": 0}, "on_each_pair's_order": {"agree": 1, "disagree": 0}, "mean_difference": 0.125, "mean_absolute_difference_as_percent_of_the_mean_size": 2.5, "mean_absolute_difference_in_changes_between_members_as_percent_of_their_mean_size": 10.5}, "PBEsol against r²SCAN": {"on_each_member's_sign": {"agree": 2, "disagree": 0}, "on_each_pair's_order": {"agree": 1, "disagree": 0}, "mean_difference": 0.43, "mean_absolute_difference_as_percent_of_the_mean_size": 8.8, "mean_absolute_difference_in_changes_between_members_as_percent_of_their_mean_size": 16.3}}}, {"quantity": "Cl 2p3/2 binding energy from the Fermi level, in eV", "methods_and_checks": ["Plane-wave PAW DFT in VASP 6.6.1, as the difference of total energies with and without a core hole, corrected on a surface for the hole's periodic images. Each functional takes the same structure, which r²SCAN+rVV10 in our DFT code relaxed, mostly from a learned potential's proposal. Each element's binding energies are tied to one measured line, so the functionals' agreement on their size shows little, and it's their changes between members that test them. The runs have a frozen core, and on our test molecules r²SCAN's 2p shifts of Al, Si, P and S were on average 6 to 7% larger than all-electron PySCF's, by up to 0.6 eV, and some metals' were off by as large a share or more. A small shift whose initial- and final-state parts nearly cancel can be off by a larger one. A member with unlike atoms of an element gives the sort that its note names. Unless the quantity names an element, that atom can be of another element from one member to the next, as the one that binds comes first. Outside metals each face has its own zero, its vacuum level, so a change of binding energy between faces includes that of their potentials, and spectra wouldn't show it as it stands. Members can differ in their site and coverage, and their own records have the known errors."], "members": [{"member": "bare Ru(0001)", "note": "2p3/2 of Cl in NbCl5, bonded to Nb, and to 2 Ru of the surface; its sort is unchecked against measurements", "r²SCAN": 198.83, "RPBE": 198.88, "PBEsol": 198.94}, {"member": "Ru(0001), with a quarter layer of O in hcp hollows (2×2)", "note": "2p3/2 of Cl in NbCl5, bonded to Nb, and to 2 Ru of the surface; its sort is unchecked against measurements", "r²SCAN": 198.72, "RPBE": 198.79, "PBEsol": 198.86}], "agreement": {"margin": 0.1, "all methods": {"on_each_member's_sign": {"agree": 2, "disagree": 0}, "on_each_pair's_order": {"agree": 0, "disagree": 0, "too_close_to_tell": 1}}, "RPBE against r²SCAN": {"on_each_member's_sign": {"agree": 2, "disagree": 0}, "on_each_pair's_order": {"agree": 0, "disagree": 0, "too_close_to_tell": 1}, "mean_difference": 0.06, "mean_absolute_difference_as_percent_of_the_mean_size": 0.0, "mean_absolute_difference_in_changes_between_members_as_percent_of_their_mean_size": 18.2}, "PBEsol against r²SCAN": {"on_each_member's_sign": {"agree": 2, "disagree": 0}, "on_each_pair's_order": {"agree": 0, "disagree": 0, "too_close_to_tell": 1}, "mean_difference": 0.125, "mean_absolute_difference_as_percent_of_the_mean_size": 0.1, "mean_absolute_difference_in_changes_between_members_as_percent_of_their_mean_size": 27.3}}}, {"quantity": "shift from free NbCl5's Cl bonded to Nb, in eV", "methods_and_checks": ["Plane-wave PAW DFT in VASP 6.6.1, as the difference of total energies with and without a core hole, corrected on a surface for the hole's periodic images. Each functional takes the same structure, which r²SCAN+rVV10 in our DFT code relaxed, mostly from a learned potential's proposal. Each element's binding energies are tied to one measured line, so the functionals' agreement on their size shows little, and it's their changes between members that test them. The runs have a frozen core, and on our test molecules r²SCAN's 2p shifts of Al, Si, P and S were on average 6 to 7% larger than all-electron PySCF's, by up to 0.6 eV, and some metals' were off by as large a share or more. A small shift whose initial- and final-state parts nearly cancel can be off by a larger one. A member with unlike atoms of an element gives the sort that its note names. Unless the quantity names an element, that atom can be of another element from one member to the next, as the one that binds comes first. Outside metals each face has its own zero, its vacuum level, so a change of binding energy between faces includes that of their potentials, and spectra wouldn't show it as it stands. Members can differ in their site and coverage, and their own records have the known errors."], "members": [{"member": "bare Ru(0001)", "note": "2p3/2 of Cl in NbCl5, bonded to Nb, and to 2 Ru of the surface; counted from free NbCl5's Cl bonded to Nb (the mean of 5 such atoms, at 205.83 eV in r²SCAN, which lie from 205.43 to 206.10); its sort is unchecked against measurements", "r²SCAN": -1.96, "RPBE": -1.97, "PBEsol": -1.72}, {"member": "Ru(0001), with a quarter layer of O in hcp hollows (2×2)", "note": "2p3/2 of Cl in NbCl5, bonded to Nb, and to 2 Ru of the surface; counted from free NbCl5's Cl bonded to Nb (the mean of 5 such atoms, at 205.83 eV in r²SCAN, which lie from 205.43 to 206.10); its sort is unchecked against measurements", "r²SCAN": -1.9, "RPBE": -1.91, "PBEsol": -1.67}], "agreement": {"margin": 0.1, "all methods": {"on_each_member's_sign": {"agree": 2, "disagree": 0}, "on_each_pair's_order": {"agree": 0, "disagree": 0, "too_close_to_tell": 1}}, "RPBE against r²SCAN": {"on_each_member's_sign": {"agree": 2, "disagree": 0}, "on_each_pair's_order": {"agree": 0, "disagree": 0, "too_close_to_tell": 1}, "mean_difference": -0.01, "mean_absolute_difference_as_percent_of_the_mean_size": 0.5, "mean_absolute_difference_in_changes_between_members_as_percent_of_their_mean_size": null}, "PBEsol against r²SCAN": {"on_each_member's_sign": {"agree": 2, "disagree": 0}, "on_each_pair's_order": {"agree": 0, "disagree": 0, "too_close_to_tell": 1}, "mean_difference": 0.235, "mean_absolute_difference_as_percent_of_the_mean_size": 12.2, "mean_absolute_difference_in_changes_between_members_as_percent_of_their_mean_size": null}}}, {"quantity": "shift from the substrate's own line, of a surface atom that the species has changed, in eV", "methods_and_checks": ["Plane-wave PAW DFT in VASP 6.6.1, as the difference of total energies with and without a core hole, corrected on a surface for the hole's periodic images. Each functional takes the same structure, which r²SCAN+rVV10 in our DFT code relaxed, mostly from a learned potential's proposal. Each element's binding energies are tied to one measured line, so the functionals' agreement on their size shows little, and it's their changes between members that test them. The runs have a frozen core, and on our test molecules r²SCAN's 2p shifts of Al, Si, P and S were on average 6 to 7% larger than all-electron PySCF's, by up to 0.6 eV, and some metals' were off by as large a share or more. A small shift whose initial- and final-state parts nearly cancel can be off by a larger one. A member with unlike atoms of an element gives the sort that its note names. Unless the quantity names an element, that atom can be of another element from one member to the next, as the one that binds comes first. Outside metals each face has its own zero, its vacuum level, so a change of binding energy between faces includes that of their potentials, and spectra wouldn't show it as it stands. Members can differ in their site and coverage, and their own records have the known errors."], "members": [{"member": "bare Ru(0001)", "note": "3d5/2 of surface Ru bonded to 9 Ru, and to Cl and Nb of the species; its sort is unchecked against measurements", "r²SCAN": -0.25, "RPBE": -0.23, "PBEsol": -0.2}, {"member": "Ru(0001), with a quarter layer of O in hcp hollows (2×2)", "note": "3d5/2 of surface Ru bonded to 9 Ru, and to Cl of the species; its sort is unchecked against measurements", "r²SCAN": -0.35, "RPBE": -0.32, "PBEsol": -0.29}], "agreement": {"margin": 0.1, "all methods": {"on_each_member's_sign": {"agree": 2, "disagree": 0}, "on_each_pair's_order": {"agree": 0, "disagree": 0, "too_close_to_tell": 1}}, "RPBE against r²SCAN": {"on_each_member's_sign": {"agree": 2, "disagree": 0}, "on_each_pair's_order": {"agree": 0, "disagree": 0, "too_close_to_tell": 1}, "mean_difference": 0.025, "mean_absolute_difference_as_percent_of_the_mean_size": 8.3, "mean_absolute_difference_in_changes_between_members_as_percent_of_their_mean_size": null}, "PBEsol against r²SCAN": {"on_each_member's_sign": {"agree": 2, "disagree": 0}, "on_each_pair's_order": {"agree": 0, "disagree": 0, "too_close_to_tell": 1}, "mean_difference": 0.055, "mean_absolute_difference_as_percent_of_the_mean_size": 18.3, "mean_absolute_difference_in_changes_between_members_as_percent_of_their_mean_size": null}}}]}